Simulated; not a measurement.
{"formula": "AgIr5S8", "space_group": "F-43m", "property": "relaxed structure and formation energy", "method": {"name": "r²SCAN", "program": "dft", "known_error": "On compounds other than oxides and halides in our tests, it missed measured formation enthalpies by 0.06 eV per atom and volumes by 1.6% on average. Its competing phases and elements may have used any of our builds. Put on one zero, their energies agreed within 0.13 meV per atom in nine of ten, but about one magnetic run in fifty ended in another state."}, "notes": ["A learned potential took the relaxation's first steps, and DFT finished it. No distortion of lower symmetry was looked for, except any that an order of spins or orbitals brings, so the crystal may be unstable against one.", "The values with spin–orbit coupling rest on a further run, with no atom moved and the spins started along c. All the others leave it out.", "The hull is built from a list of measured and predicted phases of these elements, in the same method. Most of those were relaxed by a learned potential and then loosely by DFT, which in a few left the potential's cell as it was.", "In our tests the cohesive energies of 22 transition metals missed by 0.4 eV per atom on average, and a compound carries its elements' errors in proportion.", "The states at the Fermi level are averaged over about 0.1 eV.", "A label such as Ir1 counts that element's sites, in the structure's order.", "The formation energy is relative to fcc Ag, fcc Ir and orthorhombic S₈.", "Our list of phases has no other structure of this formula, so none was compared.", "The magnetic orders were compared without spin–orbit coupling, which is strong on Ir, and can change which is lowest.", "r²SCAN can give a metal moments that are too large, or that the real one lacks, and can choose the wrong order."], "caution": "Some of these results are doubtful; see the notes after them.", "structure": {"cell": {"a": 9.994}, "sites": [["Ag", "4a", 0, 0, 0], ["Ir", "4c", 0.25, 0.25, 0.25], ["Ir", "16e", 0.6263, 0.6263, 0.6263], ["S", "16e", 0.3855, 0.3855, 0.3855], ["S", "16e", 0.8594, 0.8594, 0.8594]], "relaxed_in": "r²SCAN", "before_relaxation": {"source": "a calculated one from the Alexandria database", "space_group": "F-43m", "cell": {"a": 10.042}, "sites": [["Ag", "4a", 0, 0, 0], ["Ir", "4c", 0.25, 0.25, 0.25], ["Ir", "16e", 0.6263, 0.6263, 0.6263], ["S", "16e", 0.3847, 0.3847, 0.3847], ["S", "16e", 0.8593, 0.8593, 0.8593]]}}, "values": {"formation_energy_eV_per_atom": -0.369, "energy_above_hull_meV_per_atom": 104, "cohesive_energy_eV_per_atom": 4.81, "band_gap_eV": 0.0, "states_at_fermi_level_per_eV_per_atom": 0.42, "unenhanced_sommerfeld_coefficient_mJ_per_K2_per_mol_of_atoms": 0.98, "density_g_per_cm3": 8.82, "volume_Å3_per_atom": 17.83, "magnetic_order": "ferromagnetic", "kind_of_order_is_decided_in_this_method": true, "net_moment_μB_per_formula_unit": 2.0, "formation_energy_with_spin_orbit_eV_per_atom": -0.372, "band_gap_with_spin_orbit_eV": 0.0, "states_at_fermi_level_with_spin_orbit_per_eV_per_atom": 0.42, "dimensions_of_bonding": 3, "is_polar": false, "nearest_neighbours_Å": {"Ir–S": 2.34, "Ag–S": 2.43}, "neighbours": {"Ag": "4 S at 2.43 Å [AgS₄ tetrahedron]", "Ir1": "4 S at 2.35 Å [IrS₄ tetrahedron]", "Ir2": "6 S (3 at 2.34 and 3 at 2.41 Å) [IrS₆ octahedron, angles 83 to 96°]", "S1": "4 Ir (1 at 2.35 and 3 at 2.41 Å)", "S2": "3 Ir at 2.34 Å and 1 Ag at 2.43 Å"}, "shortest_distances_of_other_pairs_Å": {"Ir–Ir": 3.5}, "lowest_mixture_of_other_formulas": [{"formula": "Ir2S3", "space_group": "Pbcn", "share_of_atoms": 0.714, "formation_energy_eV_per_atom": -0.505, "structure_is_from": "the Materials Project"}, {"formula": "AgIrS2", "space_group": "P2_1/m", "share_of_atoms": 0.286, "formation_energy_eV_per_atom": -0.395, "structure_is_from": "Alexandria"}], "energy_above_that_mixture_meV_per_atom": 104}, "notes_on_the_results": {"notes": ["Through its 4 S, Ag shares corners with 12 Ir. Through its 4 S, Ir1 shares corners with 12 Ir (Ir–S–Ir 121°). Through its 6 S, Ir2 shares edges with 6 Ir, and corners with 3 Ag and 3 Ir (Ir–S–Ir 121°).", "The Ir ions lie on a symmetry axis and, by a rough count from the net moment, may have their d level partly filled. Uniform strains that split it led to no clearly lower state, but no run started from a Jahn–Teller distortion that alternates from ion to ion. So r²SCAN could have missed a gap that needs such a distortion, or an order of the orbitals or charges."]}, "run_times": {"relaxation_and_ground_state": ["The learned potential PET-MAD, first guess at the structure, which DFT may not use (14 atoms): 15 s on 4 vCPUs (Intel Xeon).", "r²SCAN single point, 11 runs (14 atoms): from 9 s (5×5×5 k-mesh, light settings) to 33 s (7×7×7 k-mesh, spin-polarised) on 4 vCPUs (AMD EPYC), summing to 3.2 min.", "r²SCAN single point, 3 runs (64 k-points, spin-polarised, light settings): from 16 s (28 atoms) to 42 s (56 atoms) on 16 vCPUs (AMD EPYC), summing to 75 s.", "r²SCAN relaxation, 4 runs (14 atoms, spin-polarised): from 11 s (6×6×6 k-mesh, 5 steps) to 24 s (144 k-points, 5 steps) on 16 vCPUs (AMD EPYC), summing to 71 s.", "r²SCAN single point with band energies, 2 runs (14 atoms, 7×7×7 k-mesh, spin-polarised): 14 s (bands at 45 k-points) and 15 s (bands at 18 k-points) on 16 vCPUs (AMD EPYC).", "r²SCAN single point with density of states (14 atoms, 4×4×4 k-mesh, 8×8×8 k-mesh for the density of states, spin-polarised): 12 s on 16 vCPUs (AMD EPYC).", "r²SCAN+SOC single point with density of states (14 atoms, 4×4×4 k-mesh, 8×8×8 k-mesh for the density of states): 31 s on 16 vCPUs (AMD EPYC).", "Together these used 72 vCPU-minutes."]}}